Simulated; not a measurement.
{"formula": "LaY2ZrN4", "space_group": "P2/m", "property": "plasma frequency and Fermi velocity", "method": {"name": "r²SCAN", "program": "The DFT code and BoltzTraP2 26.3.1", "known_error": "In our tests on 28 metals, its plasma frequencies missed the measured ones by 13% in the median and were mostly too high, most of all in the magnets Fe and FeSn, at 1.7 and 2.6 times the measured."}, "notes": ["BoltzTraP2 interpolated the bands from 490 irreducible k-points. The sums over the Fermi surface are at 300 K, without spin–orbit coupling. The plasma frequency is Drude's, unscreened. All electrons are taken to have one mean free path λ, which isn't calculated. Correlations that make electrons heavier are left out."], "values": {"plasma_frequency_eV": 4.58, "rms_fermi_velocity_1e5_m_per_s": 8.53, "resistivity_times_mean_free_path_1e-16_ohm_m2": 20.1, "lowest_plasma_frequency_eV": 4.37, "highest_plasma_frequency_eV": 4.71, "resistivity_times_mean_free_path_along_best_axis_1e-16_ohm_m2": 19.3, "resistivity_times_mean_free_path_along_worst_axis_1e-16_ohm_m2": 21.8}, "structure": {"cell": {"a": 5.97, "b": 3.457, "c": 6.071, "beta": 109.26}, "sites": [["La", "1a", 0, 0, 0], ["Y", "1e", 0.5, 0.5, 0], ["Y", "1g", 0.5, 0, 0.5], ["Zr", "1f", 0, 0.5, 0.5], ["N", "2m", 0.2415, 0, 0.7306], ["N", "2n", 0.249, 0.5, 0.2758]], "relaxed_in": "r²SCAN", "starting_structure": "a calculated one from the Alexandria database"}, "ground_state": {"method": "r²SCAN", "program": "dft", "energy_above_hull_meV_per_atom": 89, "magnetic_order": "none"}, "notes_on_the_results": {"notes": ["The plasma frequency is 4.71 eV along b, 4.64 along [101] and 4.37 along [10−1], with a root mean square of 4.58. On their own k-mesh, these sums have 0.16 states per eV and atom at the Fermi level.", "The resistivity times λ is 19.3 × 10⁻¹⁶ Ω m² along b, 19.4 along [101] and 21.8 at 2° from [10−1], with a harmonic mean of 20.1."]}, "run_times": {"this_property": ["r²SCAN single point with band energies, 3 runs (8 atoms, 384 k-points): from 9 s (bands at 490 k-points) to 12 s (bands at 320 k-points) on 16 vCPUs, summing to 32 s.", "BoltzTraP2, band interpolation and Boltzmann transport, 2 runs (8 atoms, 2 bands): 4 s (180 irreducible k-points) and 6 s (490 irreducible k-points) on 4 vCPUs (Intel Xeon).", "Together these used 9.2 vCPU-minutes."]}}